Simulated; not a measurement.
{"formula": "BeSe", "space_group": "F-43m", "property": "point defect", "of": {"defect": "N on Se's site"}, "method": {"name": "r²SCAN supercell at one k-point, searched from several starting structures in PBEsol, corrected for its size, and set against HSE06's band edges", "program": "VASP 6.6.1, with our DFT code for the band edges and the permittivity, and pydefect 0.10.1 for the correction", "known_error": "Twenty-four acceptors' levels were 0.26 eV from measured ones on average, and mostly too deep; formation energies were 0.5 eV off for Schottky and Frenkel pairs, nearly all in halides, and a like calculation of neutral oxygen vacancies was 0.8 eV off."}, "notes": ["Charges from +1 to −1 were calculated, in a supercell of 54 atoms whose images lie 11.0 Å apart. There, at one mean-value k-point, away from Γ, VASP relaxed seven defect structures with PBEsol, and then, with r²SCAN, the best at each charge that the defect held. A relaxation stops, often at its first step in the second functional, once it is predicted to gain under 4 meV more in the first or 8 meV in the second, and that gain is counted. One that runs out of steps may have up to 50 meV left. The size correction (after Kumagai and Oba) uses a static permittivity of 7.5.", "The remaining notes are on the crystal's structure and ground state.", "The gap in r²SCAN is typically 20 to 30% too narrow, by our tests."], "caution": "Some of these results are doubtful; see the notes after them.", "structure": {"cell": {"a": 5.162}, "sites": [["Be", "4a", 0, 0, 0], ["Se", "4c", 0.25, 0.25, 0.25]], "relaxed_in": "r²SCAN", "starting_structure": "a calculated one from the Materials Project"}, "values": {"host_band_gap_eV": 3.49, "stable_charges": [0, -1], "transition_levels": [{"charges": "0/-1", "above_valence_band_eV": 0.2, "below_conduction_band_eV": 3.29, "kind": "shallow acceptor"}], "formation_energy_with_fermi_level_at_valence_band_top_eV": {"0": 2.71, "-1": 2.91}, "formation_energy_with_fermi_level_in_mid_gap_eV": 1.16, "growth_for_these_energies": {"favours_the_defect": "most", "chemical_potentials_from_elements_at_0_K_eV": {"N": -1.03, "Se": -0.53}, "in_equilibrium_with": ["N₂ gas at 1000 K and 1 bar", "solid Be₃N₂ from the Materials Project"]}}, "ground_state": {"method": "r²SCAN", "program": "our DFT code", "energy_above_hull_meV_per_atom": 0, "magnetic_order": "none"}, "notes_on_the_results": {"notes": ["Aligned by the mean electrostatic potential, HSE06's valence-band top lies 0.33 eV below r²SCAN's, and its conduction-band bottom 0.04 eV above r²SCAN's, whose gap is 3.12 eV with the supercell's settings. Unless it is said below, a deep level stays put while those edges move, so its depth changes by that edge's shift.", "The level (0/−1) is shallow: no deeper state of its hole was found by a search that began in PBEsol, and a hydrogen-like model with a calculated band mass of 0.84 free-electron masses binds it by roughly 0.2 eV.", "At a charge of −1, it has 4 Be at 1.71 Å, where Se had 4 Be at 2.24 Å.", "With the Fermi level at the valence-band top, the formation energy is 3.69 eV at a charge of +1. By these runs that charge is never stable, and in a larger cell the defect may not keep it.", "N₂ is taken as no richer than at 1000 K and 1 bar, and all else is at 0 K. With the Fermi level less than 0.58 eV below the conduction-band bottom its energy is below zero, so it would form until it had pushed the Fermi level back.", "Only the nearest neighbours are listed, so longer bonds may be left out. HSE06 often makes so wide a gap too narrow, by a few tenths of an eV or, in the widest, by over 2 eV, so levels may lie further from one edge or both than is given, and one just inside the true gap may be missed. The edges' error also passes into the formation energies of charged states, and of those with a shallow or localised carrier."]}, "run_times": {"this_property": ["Our DFT code, r²SCAN single point (2 atoms, 7×7×7 k-mesh): 6 s on 4 vCPUs (Intel Xeon).", "Our DFT code, HSE06 single point with band energies (2 atoms, 5×5×5 k-mesh, bands at 2 k-points): 7 s on 16 vCPUs (Intel Xeon).", "Our DFT code, r²SCAN single point with band energies (2 atoms, 8×8×8 k-mesh, bands at 4 k-points): 5 s on 4 vCPUs (Intel Xeon).", "Our DFT code, r²SCAN DFPT Γ-point phonons, permittivity and Born charges with their ground state (2 atoms, 7×7×7 k-mesh, 7×7×7 k-mesh for the density and further k-points of its own for the field's response): 4 s on 4 vCPUs (AMD EPYC).", "pydefect, finite-size charge corrections, 6 runs: 2 s each on 4 vCPUs (AMD EPYC), summing to 12 s.", "Its runs, timed or not, include those on the perfect crystal, and any on an element, but not those behind its hull of competing phases."]}}